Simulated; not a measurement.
{"formula": "ScCu", "space_group": "Pm-3m", "property": "relaxed structure and ground state", "method": {"name": "r²SCAN+D4", "program": "dft", "in_general": "The crystal is relaxed with density functional theory in a plane-wave PAW code, using r²SCAN+D4, with spin. That is r²SCAN, a meta-GGA functional, with the D4 correction for dispersion forces. DFT starts from a learned potential's guess (PET-MAD or PET-OMat) where that lies near the starting structure, and from the starting structure too where the guess goes far. A few collinear magnetic orders are tried wherever a moment survives, and the relaxation keeps the starting symmetry unless such an order lowers it. All this is at 0 K, for perfectly ordered crystals, without zero-point energy, spin–orbit coupling or a Hubbard U. D4 adds an attraction between pairs of atoms, whose strength goes by their elements, their numbers of neighbours and their estimated charges, and a term for triples. For many elements the pairs' strength can change abruptly with the number of neighbours, which put steps of up to 40 meV per atom in the energies of their measured crystals as we scaled the cells. Such steps turned up with Be, Na, Mg, K, Ca, Cr, Mn, Fe, Co, Ni, Rb, Sr, Tc, Ru, Pd, In, Sn, Cs, Ba, Eu, Re, Os, Tl and Pb, though seldom with some of them. Smaller ones, of up to about 7 meV per atom, also turned up with some of the other elements, most often Mo and W."}, "structure": {"cell": {"a": 3.224}, "sites": [["Sc", "1a", 0, 0, 0], ["Cu", "1b", 0.5, 0.5, 0.5]], "relaxed_in": "r²SCAN+D4", "starting_structure": "a measured one from the Crystallography Open Database", "before_relaxation": {"space_group": "Pm-3m", "cell": {"a": 3.256}, "sites": [["Sc", "1a", 0, 0, 0], ["Cu", "1b", 0.5, 0.5, 0.5]]}}, "values": {"volume_Å3_per_atom": 16.75, "density_g_per_cm3": 5.38, "formation_energy_eV_per_atom": -0.256, "band_gap_eV": 0.0, "magnetic_order": "none"}, "measured": ["Measured at an unlisted temperature: a = 3.256 Å (Transactions of the Metallurgical Society of AIME 224, 1082, 1962; COD 1523972). The relaxed volume is 2.9% smaller."], "notes_on_the_results": {"notes": ["Relaxed ScCu: space group Pm-3m, 2 atoms in the primitive cell, 16.75 Å³ per atom, 5.38 g/cm³", "Neighbours: Sc has 8 Cu at 2.79 Å and 6 Sc at 3.22 Å. Cu has 8 Sc at 2.79 Å and 6 Cu at 3.22 Å.", "Formation energy: −0.256 eV per atom, from hcp Sc (space group P6_3/mmc, ferromagnetic in r²SCAN+D4, unlike the real metal; the moments lower it by about 40 meV per atom) and fcc Cu (space group Fm-3m).", "Magnetism: no moments. No lower state came from starting with parallel or opposed spins.", "Band gap (r²SCAN+D4): none, so it is a metal. The density of states at the Fermi level, averaged over about 0.1 eV, is 0.61 per eV per atom."]}, "run_times": {"this_calculation": ["r²SCAN+D4 single point, 9 runs: from 3 s (2 atoms, 1,458 k-points, light settings) to 13 s (4 atoms, 1,024 k-points, spin-polarised, light settings) on 4 vCPUs (Intel Xeon), summing to 57 s.", "r²SCAN+D4 relaxation, 2 runs (2 atoms): 8 s (2,916 k-points, 5 steps) and 10 s (6,912 k-points, 4 steps) on 4 vCPUs (Intel Xeon).", "r²SCAN+D4 single point with band energies (2 atoms, 1,372 k-points, bands at 231 k-points): 5 s on 4 vCPUs (Intel Xeon).", "Together these used 5.3 vCPU-minutes."]}}